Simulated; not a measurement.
{"material": "amorphous Zn₀.₉Y₀.₁O₀.₆₄N₀.₂₇ on GaN", "family": "amorphous insulators on GaN and silicon carbide", "design": {"channel": "GaN", "host": "Zn", "guest": "Y", "share": 0.1, "nitrogen": 0.3}, "what": "one periodic stack of amorphous Zn₀.₉Y₀.₁O₀.₆₄N₀.₂₇ and GaN(0001), with two interfaces", "formula": "Ga120Y8Zn71H18N144O56", "method": "Quenched from the melt with the learned potential PET-MAD, and partly relaxed in r²SCAN with the channel's inner planes held. The barriers use this stack's line-up, HSE06 edges for the channel, and dielectric-dependent PBE0 edges for the vibrating glass. The channel is two mirrored halves, whose backs are capped with hydrogen and face each other across a gap.", "check_against_measurements": {"summary": "Barriers for holes were compared with 18 photoemission values from three groups, mostly of simple oxides on GaN. A change of insulator within one group's values was 0.63 eV off, against 1.03 eV for predicting no change, but among the metal oxides alone it was hardly better than predicting no change. Barriers for electrons failed the same check (1.6 eV off, no better than no change), and oxynitrides, the interface's own dipole and the other properties are unchecked.", "properties": {"barrier for holes": {"bar": "missed, with an error in a change of 0.63 eV, where 0.5 was allowed and predicting no change gives 1.03", "least_change_taken_as_resolved": "0.65 eV"}}, "failed": {"barrier for electrons": "an error in a change of 1.63 eV, against a bar of 0.50 and 1.60 for predicting no change"}}, "known_limit": "Against 12 measured cases on GaN and SiC, ten of this method's conduction edges were within about 0.8 eV, as often high as low. MgO's was about 3 eV too low, and that of an oxide of Al and Ti 1.5 eV too high. So a change in the barrier for electrons between insulators was no better than predicting none.", "caveats": ["By our own rule, a cell is partly crystallised if its cations' strongest Bragg peak is over half a perfect crystal's. Glassy ones have 0.15 to 0.4 of it, and some lie between.", "The hybrid's gaps of these glasses can miss those of real films by about 2 eV either way. Silica's is 9.9 eV against a measured 8.9 (Afanas'ev and Stesmans, 2000), and MgO's barriers on GaN are 2.3 eV for holes and 0.1 for electrons, against a measured 1.2 and 2.8 (Supardan and colleagues, 2019)."], "against_photoemission": "This very pair wasn't compared. In the check's ZnO on GaN, the barrier for holes is 0.71 eV below one group's measured value. Nitrogen moves the valence edge, and this design may miss by another amount.", "quench_ps": 13.8, "partly_crystallised": false, "strongest_bragg_peak_of_the_cations": 0.203, "barriers_ev": {"electrons": -1.497, "holes": 0.591}, "r2scan_gap_at_one_k_point_ev": 0.254, "largest_force_left_ev_angstrom": 0.163, "structure_from_learned_potential": {"lattice_angstrom": [[9.567, 5.524, 0.0], [-9.567, 5.524, 0.0], [0.0, 0.0, 52.56]], "sites_fractional": [["Ga", 0.9972, 0.4994, 0.5341], ["Ga", 0.1659, 0.8313, 0.5261], ["Ga", 0.0023, 0.9993, 0.5323], ["Ga", 0.1651, 0.3311, 0.536], ["Ga", 0.3301, 0.6669, 0.5347], ["Ga", 0.3352, 0.1681, 0.5353], ["Ga", 0.4963, 0.4963, 0.5339], ["Ga", 0.665, 0.8297, 0.5357], ["Ga", 0.5024, 0.9971, 0.5348], ["Ga", 0.6663, 0.3273, 0.5328], ["Ga", 0.8239, 0.6568, 0.5341], ["Ga", 0.8346, 0.1612, 0.5343], ["N", 0.1639, 0.6633, 0.5207], ["N", 0.3343, 0.9998, 0.5219], ["N", 0.1691, 0.1677, 0.5218], ["N", 0.3287, 0.4991, 0.5224], ["N", 0.4976, 0.8296, 0.522], ["N", 0.5001, 0.3304, 0.5215], ["N", 0.6626, 0.6636, 0.5214], ["N", 0.8331, 0.9947, 0.5216], ["N", 0.6676, 0.1603, 0.5213], ["N", 0.8321, 0.4963, 0.5211], ["N", 0.996, 0.8276, 0.5212], ["N", 0.9992, 0.3324, 0.5226], ["Ga", 0.1666, 0.6639, 0.4834], ["Ga", 0.3362, 0.0028, 0.484], ["Ga", 0.1677, 0.1678, 0.4848], ["Ga", 0.3326, 0.4997, 0.4851], ["Ga", 0.5, 0.8327, 0.485], ["Ga", 0.5003, 0.3335, 0.4846], ["Ga", 0.6656, 0.6666, 0.4847], ["Ga", 0.8322, 0.9989, 0.4846], ["Ga", 0.6673, 0.1658, 0.4845], ["Ga", 0.8332, 0.4995, 0.4844], ["Ga", 0.9971, 0.8323, 0.4835], ["Ga", 0.0001, 0.3328, 0.4852], ["N", 0.0, 0.5, 0.4722], ["N", 0.1667, 0.8333, 0.4722], ["N", 0.0, 0.0, 0.4722], ["N", 0.1667, 0.3333, 0.4722], ["N", 0.3333, 0.6667, 0.4722], ["N", 0.3333, 0.1667, 0.4722], ["N", 0.5, 0.5, 0.4722], ["N", 0.6667, 0.8333, 0.4722], ["N", 0.5, 0.0, 0.4722], ["N", 0.6667, 0.3333, 0.4722], ["N", 0.8333, 0.6667, 0.4722], ["N", 0.8333, 0.1667, 0.4722], ["Ga", 0.0, 0.5, 0.435], ["Ga", 0.1667, 0.8333, 0.435], ["Ga", 0.0, 0.0, 0.435], ["Ga", 0.1667, 0.3333, 0.435], ["Ga", 0.3333, 0.6667, 0.435], ["Ga", 0.3333, 0.1667, 0.435], ["Ga", 0.5, 0.5, 0.435], ["Ga", 0.6667, 0.8333, 0.435], ["Ga", 0.5, 0.0, 0.435], ["Ga", 0.6667, 0.3333, 0.435], ["Ga", 0.8333, 0.6667, 0.435], ["Ga", 0.8333, 0.1667, 0.435], ["N", 0.1667, 0.6667, 0.4228], ["N", 0.3333, 1.0, 0.4228], ["N", 0.1667, 0.1667, 0.4228], ["N", 0.3333, 0.5, 0.4228], ["N", 0.5, 0.8333, 0.4228], ["N", 0.5, 0.3333, 0.4228], ["N", 0.6667, 0.6667, 0.4228], ["N", 0.8333, 1.0, 0.4228], ["N", 0.6667, 0.1667, 0.4228], ["N", 0.8333, 0.5, 0.4228], ["N", 0.0, 0.8333, 0.4228], ["N", 1.0, 0.3333, 0.4228], ["Ga", 0.1667, 0.6667, 0.3856], ["Ga", 0.3333, 1.0, 0.3856], ["Ga", 0.1667, 0.1667, 0.3856], ["Ga", 0.3333, 0.5, 0.3856], ["Ga", 0.5, 0.8333, 0.3856], ["Ga", 0.5, 0.3333, 0.3856], ["Ga", 0.6667, 0.6667, 0.3856], ["Ga", 0.8333, 1.0, 0.3856], ["Ga", 0.6667, 0.1667, 0.3856], ["Ga", 0.8333, 0.5, 0.3856], ["Ga", 0.0, 0.8333, 0.3856], ["Ga", 1.0, 0.3333, 0.3856], ["N", 0.0, 0.5, 0.3734], ["N", 0.1667, 0.8333, 0.3734], ["N", 0.0, 0.0, 0.3734], ["N", 0.1667, 0.3333, 0.3734], ["N", 0.3333, 0.6667, 0.3734], ["N", 0.3333, 0.1667, 0.3734], ["N", 0.5, 0.5, 0.3734], ["N", 0.6667, 0.8333, 0.3734], ["N", 0.5, 0.0, 0.3734], ["N", 0.6667, 0.3333, 0.3734], ["N", 0.8333, 0.6667, 0.3734], ["N", 0.8333, 0.1667, 0.3734], ["Ga", 0.0, 0.5, 0.3362], ["Ga", 0.1667, 0.8333, 0.3362], ["Ga", 0.0, 0.0, 0.3362], ["Ga", 0.1667, 0.3333, 0.3362], ["Ga", 0.3333, 0.6667, 0.3362], ["Ga", 0.3333, 0.1667, 0.3362], ["Ga", 0.5, 0.5, 0.3362], ["Ga", 0.6667, 0.8333, 0.3362], ["Ga", 0.5, 0.0, 0.3362], ["Ga", 0.6667, 0.3333, 0.3362], ["Ga", 0.8333, 0.6667, 0.3362], ["Ga", 0.8333, 0.1667, 0.3362], ["N", 0.1667, 0.6667, 0.324], ["N", 0.3333, 1.0, 0.324], ["N", 0.1667, 0.1667, 0.324], ["N", 0.3333, 0.5, 0.324], ["N", 0.5, 0.8333, 0.324], ["N", 0.5, 0.3333, 0.324], ["N", 0.6667, 0.6667, 0.324], ["N", 0.8333, 1.0, 0.324], ["N", 0.6667, 0.1667, 0.324], ["N", 0.8333, 0.5, 0.324], ["N", 0.0, 0.8333, 0.324], ["N", 1.0, 0.3333, 0.324], ["H", 0.3333, 1.0, 0.3046], ["H", 0.1667, 0.1667, 0.3046], ["H", 0.3333, 0.5, 0.3046], ["H", 0.5, 0.8333, 0.3046], ["H", 0.6667, 0.6667, 0.3046], ["H", 0.6667, 0.1667, 0.3046], ["H", 0.8333, 0.5, 0.3046], ["H", 0.0, 0.8333, 0.3046], ["H", 1.0, 0.3333, 0.3046], ["Ga", 0.0039, 0.5036, 0.9999], ["Ga", 0.1698, 0.8322, 0.9979], ["Ga", 0.9963, 0.9995, 0.998], ["Ga", 0.1639, 0.3306, 0.0002], ["Ga", 0.3286, 0.6622, 0.0007], ["Ga", 0.3312, 0.166, 0.9987], ["Ga", 0.4999, 0.5036, 0.9974], ["Ga", 0.666, 0.8356, 0.9987], ["Ga", 0.5017, 0.9999, 0.9979], ["Ga", 0.6621, 0.3351, 0.9987], ["Ga", 0.835, 0.6693, 0.0067], ["Ga", 0.832, 0.1689, 0.0022], ["N", 0.1653, 0.6672, 0.0127], ["N", 0.3339, 0.9998, 0.0116], ["N", 0.1631, 0.1641, 0.012], ["N", 0.3327, 0.4971, 0.012], ["N", 0.4982, 0.831, 0.0116], ["N", 0.4978, 0.3369, 0.0116], ["N", 0.6662, 0.6683, 0.0117], ["N", 0.8313, 0.9995, 0.0121], ["N", 0.6644, 0.1697, 0.0124], ["N", 0.8338, 0.5002, 0.0119], ["N", 0.0028, 0.8356, 0.012], ["N", 0.0012, 0.3372, 0.0126], ["Ga", 0.1667, 0.6674, 0.0494], ["Ga", 0.334, 0.0004, 0.0485], ["Ga", 0.1668, 0.1663, 0.0489], ["Ga", 0.3334, 0.4992, 0.0491], ["Ga", 0.5, 0.8339, 0.0488], ["Ga", 0.4993, 0.3336, 0.0486], ["Ga", 0.6641, 0.6666, 0.0497], ["Ga", 0.8334, 0.9993, 0.0492], ["Ga", 0.6652, 0.1665, 0.0492], ["Ga", 0.8332, 0.4977, 0.0499], ["Ga", 0.0033, 0.8362, 0.0496], ["Ga", 0.0009, 0.3341, 0.0496], ["N", 0.0, 0.5, 0.0616], ["N", 0.1667, 0.8333, 0.0616], ["N", 0.0, 0.0, 0.0616], ["N", 0.1667, 0.3333, 0.0616], ["N", 0.3333, 0.6667, 0.0616], ["N", 0.3333, 0.1667, 0.0616], ["N", 0.5, 0.5, 0.0616], ["N", 0.6667, 0.8333, 0.0616], ["N", 0.5, 0.0, 0.0616], ["N", 0.6667, 0.3333, 0.0616], ["N", 0.8333, 0.6667, 0.0616], ["N", 0.8333, 0.1667, 0.0616], ["Ga", 0.0, 0.5, 0.0988], ["Ga", 0.1667, 0.8333, 0.0988], ["Ga", 0.0, 0.0, 0.0988], ["Ga", 0.1667, 0.3333, 0.0988], ["Ga", 0.3333, 0.6667, 0.0988], ["Ga", 0.3333, 0.1667, 0.0988], ["Ga", 0.5, 0.5, 0.0988], ["Ga", 0.6667, 0.8333, 0.0988], ["Ga", 0.5, 0.0, 0.0988], ["Ga", 0.6667, 0.3333, 0.0988], ["Ga", 0.8333, 0.6667, 0.0988], ["Ga", 0.8333, 0.1667, 0.0988], ["N", 0.1667, 0.6667, 0.111], ["N", 0.3333, 1.0, 0.111], ["N", 0.1667, 0.1667, 0.111], ["N", 0.3333, 0.5, 0.111], ["N", 0.5, 0.8333, 0.111], ["N", 0.5, 0.3333, 0.111], ["N", 0.6667, 0.6667, 0.111], ["N", 0.8333, 1.0, 0.111], ["N", 0.6667, 0.1667, 0.111], ["N", 0.8333, 0.5, 0.111], ["N", 0.0, 0.8333, 0.111], ["N", 1.0, 0.3333, 0.111], ["Ga", 0.1667, 0.6667, 0.1482], ["Ga", 0.3333, 1.0, 0.1482], ["Ga", 0.1667, 0.1667, 0.1482], ["Ga", 0.3333, 0.5, 0.1482], ["Ga", 0.5, 0.8333, 0.1482], ["Ga", 0.5, 0.3333, 0.1482], ["Ga", 0.6667, 0.6667, 0.1482], ["Ga", 0.8333, 1.0, 0.1482], ["Ga", 0.6667, 0.1667, 0.1482], ["Ga", 0.8333, 0.5, 0.1482], ["Ga", 0.0, 0.8333, 0.1482], ["Ga", 1.0, 0.3333, 0.1482], ["N", 0.0, 0.5, 0.1604], ["N", 0.1667, 0.8333, 0.1604], ["N", 0.0, 0.0, 0.1604], ["N", 0.1667, 0.3333, 0.1604], ["N", 0.3333, 0.6667, 0.1604], ["N", 0.3333, 0.1667, 0.1604], ["N", 0.5, 0.5, 0.1604], ["N", 0.6667, 0.8333, 0.1604], ["N", 0.5, 0.0, 0.1604], ["N", 0.6667, 0.3333, 0.1604], ["N", 0.8333, 0.6667, 0.1604], ["N", 0.8333, 0.1667, 0.1604], ["Ga", 0.0, 0.5, 0.1977], ["Ga", 0.1667, 0.8333, 0.1977], ["Ga", 0.0, 0.0, 0.1977], ["Ga", 0.1667, 0.3333, 0.1977], ["Ga", 0.3333, 0.6667, 0.1977], ["Ga", 0.3333, 0.1667, 0.1977], ["Ga", 0.5, 0.5, 0.1977], ["Ga", 0.6667, 0.8333, 0.1977], ["Ga", 0.5, 0.0, 0.1977], ["Ga", 0.6667, 0.3333, 0.1977], ["Ga", 0.8333, 0.6667, 0.1977], ["Ga", 0.8333, 0.1667, 0.1977], ["N", 0.1667, 0.6667, 0.2098], ["N", 0.3333, 1.0, 0.2098], ["N", 0.1667, 0.1667, 0.2098], ["N", 0.3333, 0.5, 0.2098], ["N", 0.5, 0.8333, 0.2098], ["N", 0.5, 0.3333, 0.2098], ["N", 0.6667, 0.6667, 0.2098], ["N", 0.8333, 1.0, 0.2098], ["N", 0.6667, 0.1667, 0.2098], ["N", 0.8333, 0.5, 0.2098], ["N", 0.0, 0.8333, 0.2098], ["N", 1.0, 0.3333, 0.2098], ["H", 0.3333, 1.0, 0.2292], ["H", 0.1667, 0.1667, 0.2292], ["H", 0.3333, 0.5, 0.2292], ["H", 0.5, 0.8333, 0.2292], ["H", 0.6667, 0.6667, 0.2292], ["H", 0.6667, 0.1667, 0.2292], ["H", 0.8333, 0.5, 0.2292], ["H", 0.0, 0.8333, 0.2292], ["H", 1.0, 0.3333, 0.2292], ["Zn", 0.0105, 0.573, 0.8481], ["O", 0.8226, 0.4738, 0.6198], ["Zn", 0.6752, 0.0174, 0.9472], ["Zn", 0.666, 0.51, 0.9493], ["O", 0.0067, 0.1139, 0.809], ["O", 0.7091, 0.2199, 0.8308], ["O", 0.7231, 0.063, 0.7326], ["O", 0.1578, 0.029, 0.6602], ["Zn", 0.788, 0.9433, 0.5917], ["O", 0.0102, 0.4958, 0.7575], ["O", 0.6286, 0.7042, 0.673], ["O", 0.4268, 0.7621, 0.9222], ["N", 0.1475, 0.5646, 0.6215], ["Zn", 0.674, 0.2991, 0.6416], ["Zn", 0.5618, 0.322, 0.6988], ["O", 0.1085, 0.8435, 0.6028], ["Y", 0.1553, 0.5928, 0.7905], ["Zn", 0.0473, 0.0348, 0.8781], ["O", 0.9673, 0.3324, 0.7124], ["Y", 0.831, 0.8645, 0.9345], ["N", 0.3542, 0.6099, 0.7702], ["O", 0.6656, 0.45, 0.7782], ["Zn", 0.8193, 0.4814, 0.583], ["Zn", 0.2957, 0.734, 0.6375], ["Zn", 0.5834, 0.7404, 0.6389], ["Zn", 0.1545, 0.4813, 0.9468], ["Zn", 0.5169, 0.4483, 0.6369], ["O", 0.3679, 0.8402, 0.7263], ["Zn", 0.2061, 0.4293, 0.6309], ["O", 0.8193, 0.2537, 0.7821], ["N", 0.4898, 0.3832, 0.7271], ["Zn", 0.9681, 0.8833, 0.7427], ["N", 0.9923, 0.9916, 0.9621], ["O", 0.8047, 0.7681, 0.8049], ["Zn", 0.1644, 0.9951, 0.9553], ["Zn", 0.2915, 0.5779, 0.8398], ["Zn", 0.3442, 0.6495, 0.7366], ["Zn", 0.4814, 0.8188, 0.5848], ["N", 0.6455, 0.8146, 0.5715], ["O", 0.9852, 0.8937, 0.7061], ["Zn", 0.7243, 0.91, 0.75], ["O", 0.8775, 0.0411, 0.679], ["Zn", 0.7163, 0.1675, 0.5866], ["O", 0.0006, 0.502, 0.9635], ["O", 0.3054, 0.6426, 0.9658], ["O", 0.3208, 0.3481, 0.6281], ["N", 0.4765, 0.8035, 0.6226], ["N", 0.9382, 0.0243, 0.616], ["N", 0.1204, 0.4244, 0.9101], ["Zn", 0.525, 0.0281, 0.7353], ["O", 0.6399, 0.6179, 0.6212], ["Zn", 0.9831, 0.1554, 0.9496], ["Zn", 0.8965, 0.3464, 0.8193], ["O", 0.2643, 0.0362, 0.8176], ["N", 0.8094, 0.6394, 0.5699], ["Zn", 0.4957, 0.168, 0.5869], ["O", 0.0238, 0.7749, 0.8505], ["N", 0.1479, 0.9285, 0.7591], ["O", 0.7777, 0.4957, 0.7117], ["O", 0.9266, 0.0223, 0.7605], ["Zn", 0.0197, 0.674, 0.945], ["Zn", 0.9114, 0.7008, 0.82], ["Zn", 0.841, 0.9535, 0.7989], ["O", 0.1581, 0.3241, 0.9639], ["Zn", 0.4736, 0.493, 0.8512], ["Zn", 0.0638, 0.0751, 0.6912], ["Zn", 0.0205, 0.9194, 0.6337], ["N", 0.3453, 0.1724, 0.5716], ["N", 0.5107, 0.0023, 0.9616], ["Zn", 0.4966, 0.2832, 0.757], ["Zn", 0.9632, 0.4161, 0.8952], ["N", 0.665, 0.3468, 0.9619], ["Zn", 0.1876, 0.8317, 0.7343], ["O", 0.0092, 0.5243, 0.5697], ["Y", 0.7709, 0.1686, 0.692], ["O", 0.8315, 0.6495, 0.9311], ["Zn", 0.2993, 0.3327, 0.7236], ["Zn", 0.9682, 0.4533, 0.6398], ["O", 0.5073, 0.9998, 0.5696], ["O", 0.4889, 0.1057, 0.7675], ["O", 0.6245, 0.043, 0.6635], ["Zn", 0.3012, 0.2224, 0.6591], ["Zn", 0.095, 0.2481, 0.8347], ["Zn", 0.1611, 0.4872, 0.5837], ["O", 0.5144, 0.3191, 0.6616], ["Zn", 0.4917, 0.7286, 0.795], ["Zn", 0.3433, 0.8328, 0.9501], ["N", 0.9173, 0.7455, 0.6591], ["Zn", 0.1356, 0.6884, 0.5927], ["O", 0.8229, 0.05, 0.9244], ["Zn", 0.689, 0.3507, 0.8542], ["O", 0.6829, 0.3099, 0.5672], ["Zn", 0.9581, 0.507, 0.7225], ["Zn", 0.858, 0.5695, 0.679], ["O", 0.0237, 0.9929, 0.5674], ["Zn", 0.9399, 0.1236, 0.6455], ["N", 0.504, 0.5199, 0.9602], ["O", 0.1082, 0.417, 0.8211], ["Y", 0.2715, 0.6542, 0.8952], ["Zn", 0.8262, 0.8346, 0.6804], ["Zn", 0.2107, 0.8492, 0.8334], ["Zn", 0.4661, 0.6226, 0.6891], ["Zn", 0.8244, 0.3365, 0.9561], ["Zn", 0.343, 0.34, 0.955], ["Y", 0.6256, 0.0942, 0.7973], ["N", 0.9497, 0.5532, 0.8108], ["Zn", 0.3346, 0.4347, 0.7735], ["Zn", 0.3224, 0.186, 0.8427], ["N", 0.1641, 0.3281, 0.5725], ["O", 0.349, 0.5229, 0.8722], ["Zn", 0.4515, 0.999, 0.679], ["Zn", 0.5623, 0.9962, 0.629], ["Zn", 0.499, 0.166, 0.9553], ["O", 0.2145, 0.2614, 0.6909], ["Zn", 0.6612, 0.5587, 0.7288], ["Zn", 0.2597, 0.708, 0.6941], ["Zn", 0.2053, 0.0116, 0.585], ["O", 0.454, 0.6004, 0.8225], ["Zn", 0.6426, 0.6441, 0.5825], ["N", 0.3303, 0.1678, 0.9617], ["O", 0.3726, 0.2961, 0.7855], ["O", 0.8427, 0.1845, 0.9674], ["Zn", 0.3325, 0.3319, 0.5848], ["N", 0.1738, 0.2008, 0.863], ["O", 0.8468, 0.1393, 0.5696], ["N", 0.2942, 0.5574, 0.7027], ["O", 0.2188, 0.6898, 0.8535], ["O", 0.1695, 0.282, 0.7526], ["N", 0.8601, 0.4613, 0.8731], ["O", 0.4854, 0.4862, 0.5686], ["O", 0.3028, 0.8098, 0.8025], ["O", 0.2967, 0.6823, 0.5697], ["O", 0.8237, 0.3808, 0.6675], ["O", 0.0442, 0.3214, 0.654], ["Zn", 0.8161, 0.6315, 0.6312], ["N", 0.1709, 0.8281, 0.9618], ["Y", 0.946, 0.2381, 0.7509], ["O", 0.664, 0.8309, 0.9633], ["O", 0.0857, 0.693, 0.7068], ["Zn", 0.4822, 0.6748, 0.9485], ["Y", 0.9333, 0.6876, 0.8909], ["Zn", 0.0278, 0.1598, 0.5876], ["O", 0.2825, 0.8397, 0.6675], ["Zn", 0.1268, 0.3833, 0.689], ["O", 0.7438, 0.7389, 0.7454], ["Zn", 0.0984, 0.8397, 0.6791], ["Zn", 0.8451, 0.4524, 0.7795], ["Zn", 0.2951, 0.9534, 0.7832], ["O", 0.55, 0.1419, 0.7044], ["Zn", 0.1934, 0.3432, 0.8872], ["Zn", 0.9443, 0.809, 0.5813], ["Y", 0.15, 0.1106, 0.7808], ["O", 0.652, 0.9129, 0.7873], ["N", 0.5182, 0.3502, 0.8434], ["Zn", 0.7239, 0.6467, 0.7779], ["N", 0.606, 0.1674, 0.6148], ["O", 0.098, 0.6821, 0.9093], ["Zn", 0.5398, 0.3802, 0.8079], ["O", 0.9405, 0.8867, 0.8968]]}, "structure_after_r2scan": {"lattice_angstrom": [[9.567, 5.524, 0.0], [-9.567, 5.524, 0.0], [0.0, 0.0, 52.56]], "sites_fractional": [["Ga", 0.9961, 0.5023, 0.5348], ["Ga", 0.1654, 0.8312, 0.527], ["Ga", 0.0015, 0.0023, 0.5327], ["Ga", 0.1635, 0.335, 0.5366], ["Ga", 0.3325, 0.6678, 0.5342], ["Ga", 0.3325, 0.1677, 0.5358], ["Ga", 0.4954, 0.4962, 0.534], ["Ga", 0.6635, 0.832, 0.5358], ["Ga", 0.5013, 0.9989, 0.5353], ["Ga", 0.6637, 0.3273, 0.5328], ["Ga", 0.8225, 0.6591, 0.5344], ["Ga", 0.8328, 0.1633, 0.5347], ["N", 0.1634, 0.6636, 0.5208], ["N", 0.3333, 0.0007, 0.5222], ["N", 0.1679, 0.1704, 0.5222], ["N", 0.3288, 0.499, 0.5222], ["N", 0.4983, 0.8332, 0.5218], ["N", 0.4976, 0.3297, 0.5216], ["N", 0.661, 0.665, 0.5215], ["N", 0.8323, 0.9973, 0.5219], ["N", 0.6667, 0.162, 0.5214], ["N", 0.8301, 0.4977, 0.5215], ["N", 0.9957, 0.8298, 0.5218], ["N", 0.9974, 0.3346, 0.5229], ["Ga", 0.1663, 0.6641, 0.4836], ["Ga", 0.3361, 0.0027, 0.4843], ["Ga", 0.1678, 0.1686, 0.485], ["Ga", 0.3325, 0.4994, 0.4851], ["Ga", 0.5003, 0.8335, 0.485], ["Ga", 0.4997, 0.3333, 0.4847], ["Ga", 0.6653, 0.6667, 0.4848], ["Ga", 0.8321, 0.9994, 0.4848], ["Ga", 0.6672, 0.1658, 0.4846], ["Ga", 0.8332, 0.4998, 0.4845], ["Ga", 0.9973, 0.8326, 0.4839], ["Ga", 0.9999, 0.3332, 0.4853], ["N", 0.0, 0.5, 0.4722], ["N", 0.1667, 0.8333, 0.4722], ["N", 0.0, 0.0, 0.4722], ["N", 0.1667, 0.3333, 0.4722], ["N", 0.3333, 0.6667, 0.4722], ["N", 0.3333, 0.1667, 0.4722], ["N", 0.5, 0.5, 0.4722], ["N", 0.6667, 0.8333, 0.4722], ["N", 0.5, 0.0, 0.4722], ["N", 0.6667, 0.3333, 0.4722], ["N", 0.8333, 0.6667, 0.4722], ["N", 0.8333, 0.1667, 0.4722], ["Ga", 0.0, 0.5, 0.435], ["Ga", 0.1667, 0.8333, 0.435], ["Ga", 0.0, 0.0, 0.435], ["Ga", 0.1667, 0.3333, 0.435], ["Ga", 0.3333, 0.6667, 0.435], ["Ga", 0.3333, 0.1667, 0.435], ["Ga", 0.5, 0.5, 0.435], ["Ga", 0.6667, 0.8333, 0.435], ["Ga", 0.5, 0.0, 0.435], ["Ga", 0.6667, 0.3333, 0.435], ["Ga", 0.8333, 0.6667, 0.435], ["Ga", 0.8333, 0.1667, 0.435], ["N", 0.1667, 0.6667, 0.4228], ["N", 0.3333, 1.0, 0.4228], ["N", 0.1667, 0.1667, 0.4228], ["N", 0.3333, 0.5, 0.4228], ["N", 0.5, 0.8333, 0.4228], ["N", 0.5, 0.3333, 0.4228], ["N", 0.6667, 0.6667, 0.4228], ["N", 0.8333, 1.0, 0.4228], ["N", 0.6667, 0.1667, 0.4228], ["N", 0.8333, 0.5, 0.4228], ["N", 0.0, 0.8333, 0.4228], ["N", 1.0, 0.3333, 0.4228], ["Ga", 0.1667, 0.6667, 0.3856], ["Ga", 0.3333, 1.0, 0.3856], ["Ga", 0.1667, 0.1667, 0.3856], ["Ga", 0.3333, 0.5, 0.3856], ["Ga", 0.5, 0.8333, 0.3856], ["Ga", 0.5, 0.3333, 0.3856], ["Ga", 0.6667, 0.6667, 0.3856], ["Ga", 0.8333, 1.0, 0.3856], ["Ga", 0.6667, 0.1667, 0.3856], ["Ga", 0.8333, 0.5, 0.3856], ["Ga", 0.0, 0.8333, 0.3856], ["Ga", 1.0, 0.3333, 0.3856], ["N", 0.0, 0.5, 0.3734], ["N", 0.1667, 0.8333, 0.3734], ["N", 0.0, 0.0, 0.3734], ["N", 0.1667, 0.3333, 0.3734], ["N", 0.3333, 0.6667, 0.3734], ["N", 0.3333, 0.1667, 0.3734], ["N", 0.5, 0.5, 0.3734], ["N", 0.6667, 0.8333, 0.3734], ["N", 0.5, 0.0, 0.3734], ["N", 0.6667, 0.3333, 0.3734], ["N", 0.8333, 0.6667, 0.3734], ["N", 0.8333, 0.1667, 0.3734], ["Ga", 0.0, 0.5, 0.3362], ["Ga", 0.1667, 0.8333, 0.3362], ["Ga", 0.0, 0.0, 0.3362], ["Ga", 0.1667, 0.3333, 0.3362], ["Ga", 0.3333, 0.6667, 0.3362], ["Ga", 0.3333, 0.1667, 0.3362], ["Ga", 0.5, 0.5, 0.3362], ["Ga", 0.6667, 0.8333, 0.3362], ["Ga", 0.5, 0.0, 0.3362], ["Ga", 0.6667, 0.3333, 0.3362], ["Ga", 0.8333, 0.6667, 0.3362], ["Ga", 0.8333, 0.1667, 0.3362], ["N", 0.1667, 0.6667, 0.324], ["N", 0.3333, 1.0, 0.324], ["N", 0.1667, 0.1667, 0.324], ["N", 0.3333, 0.5, 0.324], ["N", 0.5, 0.8333, 0.324], ["N", 0.5, 0.3333, 0.324], ["N", 0.6667, 0.6667, 0.324], ["N", 0.8333, 1.0, 0.324], ["N", 0.6667, 0.1667, 0.324], ["N", 0.8333, 0.5, 0.324], ["N", 0.0, 0.8333, 0.324], ["N", 1.0, 0.3333, 0.324], ["H", 0.3333, 1.0, 0.3046], ["H", 0.1667, 0.1667, 0.3046], ["H", 0.3333, 0.5, 0.3046], ["H", 0.5, 0.8333, 0.3046], ["H", 0.6667, 0.6667, 0.3046], ["H", 0.6667, 0.1667, 0.3046], ["H", 0.8333, 0.5, 0.3046], ["H", 0.0, 0.8333, 0.3046], ["H", 1.0, 0.3333, 0.3046], ["Ga", 0.0073, 0.505, 0.9998], ["Ga", 0.1733, 0.8341, 0.998], ["Ga", 0.0002, 0.0011, 0.9982], ["Ga", 0.1672, 0.3321, 0.0002], ["Ga", 0.3325, 0.6643, 0.0006], ["Ga", 0.3348, 0.1677, 0.9987], ["Ga", 0.5038, 0.5053, 0.9974], ["Ga", 0.6701, 0.8375, 0.9987], ["Ga", 0.5053, 0.0017, 0.9979], ["Ga", 0.6663, 0.3367, 0.9986], ["Ga", 0.8383, 0.6707, 0.0063], ["Ga", 0.8352, 0.1702, 0.0022], ["N", 0.1687, 0.6685, 0.0126], ["N", 0.3377, 0.0019, 0.0116], ["N", 0.1671, 0.1661, 0.012], ["N", 0.3361, 0.4988, 0.0119], ["N", 0.502, 0.8328, 0.0116], ["N", 0.5019, 0.3385, 0.0115], ["N", 0.6694, 0.6699, 0.0117], ["N", 0.8347, 0.0011, 0.0122], ["N", 0.6677, 0.1712, 0.0123], ["N", 0.8373, 0.5016, 0.0118], ["N", 0.0061, 0.837, 0.0121], ["N", 0.0047, 0.3386, 0.0126], ["Ga", 0.167, 0.6675, 0.0494], ["Ga", 0.3345, 0.0006, 0.0485], ["Ga", 0.1672, 0.1666, 0.0489], ["Ga", 0.3338, 0.4995, 0.049], ["Ga", 0.5003, 0.8341, 0.0488], ["Ga", 0.4997, 0.3338, 0.0486], ["Ga", 0.6646, 0.6668, 0.0496], ["Ga", 0.8337, 0.9996, 0.0492], ["Ga", 0.6655, 0.1666, 0.0491], ["Ga", 0.8335, 0.4979, 0.0497], ["Ga", 0.0035, 0.8363, 0.0496], ["Ga", 0.0013, 0.3343, 0.0496], ["N", 0.0, 0.5, 0.0616], ["N", 0.1667, 0.8333, 0.0616], ["N", 0.0, 0.0, 0.0616], ["N", 0.1667, 0.3333, 0.0616], ["N", 0.3333, 0.6667, 0.0616], ["N", 0.3333, 0.1667, 0.0616], ["N", 0.5, 0.5, 0.0616], ["N", 0.6667, 0.8333, 0.0616], ["N", 0.5, 0.0, 0.0616], ["N", 0.6667, 0.3333, 0.0616], ["N", 0.8333, 0.6667, 0.0616], ["N", 0.8333, 0.1667, 0.0616], ["Ga", 0.0, 0.5, 0.0988], ["Ga", 0.1667, 0.8333, 0.0988], ["Ga", 0.0, 0.0, 0.0988], ["Ga", 0.1667, 0.3333, 0.0988], ["Ga", 0.3333, 0.6667, 0.0988], ["Ga", 0.3333, 0.1667, 0.0988], ["Ga", 0.5, 0.5, 0.0988], ["Ga", 0.6667, 0.8333, 0.0988], ["Ga", 0.5, 0.0, 0.0988], ["Ga", 0.6667, 0.3333, 0.0988], ["Ga", 0.8333, 0.6667, 0.0988], ["Ga", 0.8333, 0.1667, 0.0988], ["N", 0.1667, 0.6667, 0.111], ["N", 0.3333, 1.0, 0.111], ["N", 0.1667, 0.1667, 0.111], ["N", 0.3333, 0.5, 0.111], ["N", 0.5, 0.8333, 0.111], ["N", 0.5, 0.3333, 0.111], ["N", 0.6667, 0.6667, 0.111], ["N", 0.8333, 1.0, 0.111], ["N", 0.6667, 0.1667, 0.111], ["N", 0.8333, 0.5, 0.111], ["N", 0.0, 0.8333, 0.111], ["N", 1.0, 0.3333, 0.111], ["Ga", 0.1667, 0.6667, 0.1482], ["Ga", 0.3333, 1.0, 0.1482], ["Ga", 0.1667, 0.1667, 0.1482], ["Ga", 0.3333, 0.5, 0.1482], ["Ga", 0.5, 0.8333, 0.1482], ["Ga", 0.5, 0.3333, 0.1482], ["Ga", 0.6667, 0.6667, 0.1482], ["Ga", 0.8333, 1.0, 0.1482], ["Ga", 0.6667, 0.1667, 0.1482], ["Ga", 0.8333, 0.5, 0.1482], ["Ga", 0.0, 0.8333, 0.1482], ["Ga", 1.0, 0.3333, 0.1482], ["N", 0.0, 0.5, 0.1604], ["N", 0.1667, 0.8333, 0.1604], ["N", 0.0, 0.0, 0.1604], ["N", 0.1667, 0.3333, 0.1604], ["N", 0.3333, 0.6667, 0.1604], ["N", 0.3333, 0.1667, 0.1604], ["N", 0.5, 0.5, 0.1604], ["N", 0.6667, 0.8333, 0.1604], ["N", 0.5, 0.0, 0.1604], ["N", 0.6667, 0.3333, 0.1604], ["N", 0.8333, 0.6667, 0.1604], ["N", 0.8333, 0.1667, 0.1604], ["Ga", 0.0, 0.5, 0.1977], ["Ga", 0.1667, 0.8333, 0.1977], ["Ga", 0.0, 0.0, 0.1977], ["Ga", 0.1667, 0.3333, 0.1977], ["Ga", 0.3333, 0.6667, 0.1977], ["Ga", 0.3333, 0.1667, 0.1977], ["Ga", 0.5, 0.5, 0.1977], ["Ga", 0.6667, 0.8333, 0.1977], ["Ga", 0.5, 0.0, 0.1977], ["Ga", 0.6667, 0.3333, 0.1977], ["Ga", 0.8333, 0.6667, 0.1977], ["Ga", 0.8333, 0.1667, 0.1977], ["N", 0.1667, 0.6667, 0.2098], ["N", 0.3333, 1.0, 0.2098], ["N", 0.1667, 0.1667, 0.2098], ["N", 0.3333, 0.5, 0.2098], ["N", 0.5, 0.8333, 0.2098], ["N", 0.5, 0.3333, 0.2098], ["N", 0.6667, 0.6667, 0.2098], ["N", 0.8333, 1.0, 0.2098], ["N", 0.6667, 0.1667, 0.2098], ["N", 0.8333, 0.5, 0.2098], ["N", 0.0, 0.8333, 0.2098], ["N", 1.0, 0.3333, 0.2098], ["H", 0.3333, 1.0, 0.2292], ["H", 0.1667, 0.1667, 0.2292], ["H", 0.3333, 0.5, 0.2292], ["H", 0.5, 0.8333, 0.2292], ["H", 0.6667, 0.6667, 0.2292], ["H", 0.6667, 0.1667, 0.2292], ["H", 0.8333, 0.5, 0.2292], ["H", 0.0, 0.8333, 0.2292], ["H", 1.0, 0.3333, 0.2292], ["Zn", 0.0307, 0.5768, 0.8489], ["O", 0.8441, 0.5088, 0.6189], ["Zn", 0.6816, 0.0195, 0.947], ["Zn", 0.6762, 0.5158, 0.9492], ["O", 0.0185, 0.1054, 0.8113], ["O", 0.7302, 0.2181, 0.836], ["O", 0.7042, 0.0705, 0.7342], ["O", 0.1417, 0.0358, 0.6615], ["Zn", 0.7789, 0.9533, 0.5925], ["O", 0.981, 0.4937, 0.7593], ["O", 0.6114, 0.7082, 0.6738], ["O", 0.4407, 0.7688, 0.9219], ["N", 0.1364, 0.5702, 0.6241], ["Zn", 0.6545, 0.3104, 0.6434], ["Zn", 0.5415, 0.332, 0.7018], ["O", 0.0798, 0.8459, 0.6058], ["Y", 0.1392, 0.5921, 0.7905], ["Zn", 0.0758, 0.0428, 0.8781], ["O", 0.9416, 0.3382, 0.7134], ["Y", 0.8396, 0.8693, 0.9341], ["N", 0.3471, 0.6267, 0.77], ["O", 0.6507, 0.4623, 0.7811], ["Zn", 0.8009, 0.4786, 0.5824], ["Zn", 0.2906, 0.7429, 0.6369], ["Zn", 0.5713, 0.7518, 0.6398], ["Zn", 0.1653, 0.4857, 0.9469], ["Zn", 0.4998, 0.4613, 0.639], ["O", 0.3533, 0.8637, 0.7249], ["Zn", 0.1862, 0.4282, 0.6309], ["O", 0.7923, 0.2503, 0.7856], ["N", 0.4692, 0.3924, 0.7307], ["Zn", 0.9408, 0.8882, 0.7439], ["N", 0.9966, 0.9925, 0.9624], ["O", 0.8251, 0.7838, 0.8071], ["Zn", 0.1695, 0.9965, 0.9551], ["Zn", 0.3086, 0.562, 0.8376], ["Zn", 0.3363, 0.6821, 0.737], ["Zn", 0.478, 0.8249, 0.585], ["N", 0.6439, 0.8196, 0.5717], ["O", 0.9674, 0.8976, 0.7076], ["Zn", 0.7057, 0.9246, 0.7545], ["O", 0.8629, 0.0489, 0.6806], ["Zn", 0.7072, 0.17, 0.5872], ["O", 0.0082, 0.5038, 0.9633], ["O", 0.3149, 0.6474, 0.9657], ["O", 0.3048, 0.3528, 0.6305], ["N", 0.4722, 0.8214, 0.6227], ["N", 0.9273, 0.0369, 0.6168], ["N", 0.1414, 0.4326, 0.91], ["Zn", 0.5158, 0.0528, 0.7382], ["O", 0.6243, 0.6247, 0.6219], ["Zn", 0.9889, 0.1572, 0.9497], ["Zn", 0.9056, 0.3376, 0.8201], ["O", 0.3938, 0.0496, 0.8316], ["N", 0.8021, 0.6431, 0.5703], ["Zn", 0.4863, 0.17, 0.5883], ["O", 0.0572, 0.7873, 0.8512], ["N", 0.1338, 0.9461, 0.7569], ["O", 0.7544, 0.5068, 0.7135], ["O", 0.9091, 0.0366, 0.7621], ["Zn", 0.0278, 0.6756, 0.9451], ["Zn", 0.9319, 0.7136, 0.8221], ["Zn", 0.8371, 0.963, 0.8022], ["O", 0.1631, 0.326, 0.964], ["Zn", 0.4906, 0.4826, 0.8603], ["Zn", 0.0499, 0.0794, 0.6929], ["Zn", 0.0068, 0.9303, 0.6339], ["N", 0.3328, 0.1666, 0.5725], ["N", 0.5174, 0.005, 0.9616], ["Zn", 0.483, 0.2957, 0.7611], ["Zn", 0.9823, 0.4237, 0.8958], ["N", 0.6726, 0.3507, 0.9618], ["Zn", 0.1585, 0.8438, 0.7305], ["O", 0.0025, 0.5283, 0.5704], ["Y", 0.7475, 0.1689, 0.693], ["O", 0.8433, 0.6557, 0.9306], ["Zn", 0.2861, 0.3651, 0.7242], ["Zn", 0.9547, 0.4558, 0.6431], ["O", 0.5098, 0.0093, 0.5703], ["O", 0.4736, 0.1138, 0.7706], ["O", 0.5906, 0.0162, 0.6685], ["Zn", 0.2866, 0.2294, 0.661], ["Zn", 0.1227, 0.2494, 0.8347], ["Zn", 0.168, 0.5121, 0.5833], ["O", 0.5002, 0.3339, 0.6639], ["Zn", 0.4939, 0.7308, 0.794], ["Zn", 0.3502, 0.8356, 0.9499], ["N", 0.8973, 0.7516, 0.6604], ["Zn", 0.0508, 0.6539, 0.6018], ["O", 0.8311, 0.0548, 0.924], ["Zn", 0.717, 0.3655, 0.8547], ["O", 0.6711, 0.3081, 0.5675], ["Zn", 0.929, 0.5096, 0.7245], ["Zn", 0.8345, 0.5783, 0.6807], ["O", 0.0182, 0.0017, 0.568], ["Zn", 0.9249, 0.1277, 0.6469], ["N", 0.5118, 0.5231, 0.9601], ["O", 0.1197, 0.4113, 0.8198], ["Y", 0.2894, 0.6628, 0.8944], ["Zn", 0.8104, 0.843, 0.6814], ["Zn", 0.2486, 0.8566, 0.8358], ["Zn", 0.4488, 0.6294, 0.6901], ["Zn", 0.8317, 0.3385, 0.9556], ["Zn", 0.3494, 0.3437, 0.955], ["Y", 0.5893, 0.0936, 0.8068], ["N", 0.9442, 0.5467, 0.8139], ["Zn", 0.3229, 0.4478, 0.7743], ["Zn", 0.3702, 0.1904, 0.848], ["N", 0.1602, 0.3407, 0.5735], ["O", 0.3688, 0.5321, 0.8723], ["Zn", 0.4256, 0.9783, 0.6865], ["Zn", 0.5529, 0.0116, 0.6327], ["Zn", 0.5052, 0.1691, 0.9551], ["O", 0.1969, 0.2675, 0.6927], ["Zn", 0.6407, 0.5679, 0.7328], ["Zn", 0.2218, 0.6879, 0.6928], ["Zn", 0.1911, 0.0063, 0.5862], ["O", 0.4647, 0.5799, 0.8173], ["Zn", 0.6315, 0.6459, 0.5828], ["N", 0.3357, 0.1707, 0.9617], ["O", 0.3505, 0.3027, 0.7882], ["O", 0.8471, 0.1855, 0.9674], ["Zn", 0.3231, 0.3312, 0.5839], ["N", 0.2084, 0.2096, 0.8635], ["O", 0.841, 0.1448, 0.5702], ["N", 0.278, 0.5593, 0.7052], ["O", 0.2413, 0.6816, 0.851], ["O", 0.1478, 0.3054, 0.7532], ["N", 0.8822, 0.4761, 0.8748], ["O", 0.4849, 0.4806, 0.5687], ["O", 0.2691, 0.811, 0.7993], ["O", 0.3095, 0.6834, 0.5684], ["O", 0.8019, 0.3882, 0.6686], ["O", 0.0257, 0.3259, 0.6554], ["Zn", 0.8018, 0.6441, 0.6315], ["N", 0.1774, 0.8301, 0.962], ["Y", 0.9174, 0.25, 0.7525], ["O", 0.673, 0.8343, 0.9633], ["O", 0.0605, 0.6889, 0.707], ["Zn", 0.4912, 0.6792, 0.9485], ["Y", 0.9542, 0.6984, 0.8914], ["Zn", 0.0212, 0.1709, 0.5881], ["O", 0.2599, 0.8339, 0.6686], ["Zn", 0.1013, 0.3813, 0.6907], ["O", 0.7267, 0.7502, 0.7491], ["Zn", 0.0848, 0.8428, 0.6767], ["Zn", 0.8193, 0.4457, 0.7846], ["Zn", 0.2804, 0.9479, 0.7771], ["O", 0.5353, 0.1542, 0.7062], ["Zn", 0.2078, 0.3437, 0.8879], ["Zn", 0.9233, 0.8193, 0.5813], ["Y", 0.1325, 0.1305, 0.7765], ["O", 0.6436, 0.923, 0.7928], ["N", 0.5495, 0.372, 0.8452], ["Zn", 0.7224, 0.6597, 0.7817], ["N", 0.6048, 0.1827, 0.6165], ["O", 0.1175, 0.6891, 0.9094], ["Zn", 0.5142, 0.423, 0.8113], ["O", 0.9615, 0.8986, 0.8971]]}, "definitions": "The barrier for holes is the channel's valence edge less the insulator's, and that for electrons is the insulator's conduction edge less the channel's. By our own rule, the glass's valence edge passes over one filled level for every 20 anions, which in oxides usually puts it 0.2 to 0.7 eV under the highest, and with nitrogen can put it further. Its conduction edge passes over up to as many empty levels that are spread over fewer than ten atoms.", "run_times": ["r²SCAN and HSE06 on the channel's crystal (4 atoms): 11 s on 16 vCPUs (Intel Xeon).", "melt, quench and vibrations of the glass with PET-MAD, 6 runs (134 atoms): 2,686 to 6,058 s each on 4 vCPUs (AMD EPYC).", "r²SCAN relaxation of the glass in the DFT code, 6 runs (134 atoms): 223 to 582 s each on 16 vCPUs (Intel Xeon).", "levels of the glass in the DFT code, once with HSE06 and twice with dielectric-dependent PBE0, 6 runs (134 atoms): 601 to 1,921 s each on 16 vCPUs (AMD EPYC, Intel Xeon).", "melt and quench of the insulator on the channel with PET-MAD, 10 runs (327 atoms): 1,466 to 2,146 s each on 16 vCPUs (AMD EPYC).", "r²SCAN relaxation of the stack in the DFT code, 10 runs (417 atoms): 477 to 1,390 s each on 16 vCPUs (AMD EPYC, Intel Xeon)."]}